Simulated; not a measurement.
{"formula": "AgInS2", "space_group": "I-42d", "property": "the gap and the moments in a hybrid functional", "method": {"name": "a hybrid functional, starting from the crystal as relaxed in r²SCAN", "program": "dft", "settings": {"hybrid": "r2SCANh"}, "run_in": "r²SCANh", "as_run": ["The DFT code calculated the crystal as relaxed in r²SCAN, with no atom moved, in r²SCANh, which has 10% exact exchange at every range, with the rest of exchange and correlation from r²SCAN."], "in_general": "Bands and any moments are made self-consistent in the hybrid from the ground state's magnetic order, with atoms held and without spin–orbit coupling. The less a crystal screens, the more exact exchange it needs. In our tests against 125 nonmagnetic solids' measured gaps, HSE06 was mostly nearer where PBE0 gave under 5 eV, which averaged 0.5 too wide. PBE0 was nearer above. Beyond 6.5 eV both fell short. The DFT code gives the levels and the moments, and our own scripts find the band edges among them."}, "notes": ["The DFT code calculated the crystal as relaxed in r²SCAN, with no atom moved, in r²SCANh, which has 10% exact exchange at every range, with the rest of exchange and correlation from r²SCAN."], "values": {"band_gap_by_r²SCANh_in_eV": 1.42}, "structure": {"cell": {"a": 5.897, "c": 11.328}, "sites": [["Ag", "4a", 0, 0, 0], ["In", "4b", 0, 0, 0.5], ["S", "8d", 0.2618, 0.25, 0.125]], "relaxed_in": "r²SCAN", "starting_structure": "a measured one from the Crystallography Open Database"}, "notes_on_the_results": {"notes": ["Band gap (r²SCANh): 1.42 eV, direct, at Γ. r²SCAN's own gap is 0.82 eV, and direct."]}, "run_times": {"this_calculation": ["r²SCANh single point (8 atoms, 75 k-points): 11 s on 16 vCPUs (AMD EPYC).", "r²SCANh single point with band energies (8 atoms, 75 k-points, bands at 2 k-points): 26 s on 16 vCPUs (AMD EPYC).", "Together these used 9.9 vCPU-minutes."]}}